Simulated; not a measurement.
{"formula": "PdBrCl", "space_group": "P2_1/c", "property": "electric field gradients and quadrupole couplings", "method": {"name": "r²SCAN+rVV10", "program": "dft", "known_error": "In our tests on 74 crystals, 83 quadrupole couplings of various elements lay typically 10% from the measured ones, and within 25% four times in five, though small ones can be far off."}, "notes": ["The gradients are for atoms at rest. Vzz is the tensor's principal value of largest size. A coupling is the size of eQVzz/h, for the isotope's tabulated quadrupole moment Q (Stone, IAEA, INDC(NDS)-0833, 2021).", "The remaining notes are on the crystal's structure and ground state.", "In our tests on compounds of Rh, Ir, Pd, Pt or Au with oxygen or a halogen, the gap in r²SCAN+rVV10 was typically 30 to 50% narrower than HSE06's, which may itself be too wide."], "caution": "The crystal's structure or ground state is in some doubt; see the notes after the results.", "structure": {"cell": {"a": 5.945, "b": 7.991, "c": 6.322, "beta": 103.33}, "sites": [["Pd", "4e", 0.248, 0.1304, -0.0008], ["Br", "4e", 0.0143, 0.5779, 0.2617], ["Cl", "4e", 0.4679, 0.178, 0.7426]], "relaxed_in": "r²SCAN+rVV10", "starting_structure": "a calculated one, made by putting other elements into a structure from the Materials Project or the Crystallography Open Database and relaxing it with the learned potential PET-OMat"}, "values": {"sites": {"Pd": {"Vzz_1e21_V_per_m2": null}, "Br": {"Vzz_1e21_V_per_m2": -42.7, "asymmetry": 0.26, "isotope": "79Br", "quadrupole_coupling_size_MHz": 319, "highest_NQR_line_MHz": 161}, "Cl": {"Vzz_1e21_V_per_m2": -19.0, "asymmetry": 0.55, "Vzz_axis": "at 90° to its shortest bond (to Pd)", "isotope": "35Cl", "quadrupole_coupling_size_MHz": 37.5, "highest_NQR_line_MHz": 19.7}}}, "ground_state": {"method": "r²SCAN+rVV10", "program": "dft", "energy_above_hull_meV_per_atom": 13, "magnetic_order": "none"}, "notes_on_the_results": {"notes": ["In 10²¹ V/m², Vzz comes out as −17.2 (asymmetry 0.02) at Pd. That isn't given as a value, since it's what is left of large parts that cancel, on which our codes have disagreed.", "By Löwdin's projections, Cl's p orbital along the axis of Vzz holds 1.98 electrons, and the two across it 1.68 each on average. These counts move charge from anions to cations, so they compare only between sites with like neighbours, and to about 0.03 electron. In our tests such counts followed large changes of a gradient, but not always those of about 10%.", "The remaining notes are on the crystal's structure and ground state.", "The crystal's relaxation moved far from the starting structure."]}, "run_times": {"this_property": ["r²SCAN+rVV10 single point with electric field gradients (12 atoms, 144 k-points): 10 s on 16 vCPUs (Intel Xeon).", "r²SCAN+rVV10 single point (12 atoms, 144 k-points): 17 s on 16 vCPUs (Intel Xeon).", "Together these used 7.2 vCPU-minutes."]}}